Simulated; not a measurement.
{"material": "amorphous SiO₂/largely crystalline HfO₂ with an oxide layer of 75% Zr and 25% Ga", "family": "dipole layers between amorphous silica and largely crystalline hafnia", "design": {"dopant": "Ga", "codopant": "Zr", "share": 75}, "added_cations_1e14_per_cm2": {"Ga": 1.81, "Zr": 5.44}, "method": "Learned potentials made this structure. NEP89 quenched the two films, and PET-MAD relaxed them, and then, with every mass set to 25 u, melted the middle of the stack at 5000 K, held it at 3200 K for 4.5 ps, cooled it to 1400 K in 9 ps and then to 100 K, and relaxed it. r²SCAN at 500 eV (PAW, Γ point, dipole correction) then relaxed it for up to 12 steps, towards 0.12 eV/Å. Atoms tagged 0 stayed where the potentials put them, and those tagged 2 moved as one body. The undoped stacks' and crystalline oxides' values were calculated beforehand in the DFT code, with the same PAW files. A threshold shift is the vacuum step of a blank, which is the same stack with a layer of HfO₂, less this stack's.", "check_against_measurements": "This method missed its check: for six elements, differences between mean shifts were 0.32 V off, where 0.25 was allowed and predicting no change gives 0.44. That supports a large change's direction, and not its size. The other quantities are unchecked. No measured shift was compared for Ga. No measured shift was compared for Zr.", "limits": "There is no silicon channel, gate metal or fixed charge, and the layer was put at the interface by hand. The potentials have no explicit long-range electrostatics. PET-MAD's energies favour large dipoles more than r²SCAN's do, so it probably exaggerates differences between layers. The slab's free faces can set its gap. The melt's height is fixed by an assumed volume for each oxide, which the added thickness mostly repeats.", "note": "This is one small glass. Its step scatters from glass to glass by 0.6 to 1.2 V, depending on the layer, so only the mean of many is a prediction. A state's shares are as the DFT code divides it among the atoms, and another division would give other shares.", "zero_of_the_shifts": "The blank only adds HfO₂ to HfO₂, which should shift nothing, yet its vacuum step lies 0.26 ± 0.05 V from that of the stack with no layer, for an unknown cause. So the zero of these shifts is unsure by about that much, and those from the blank were mostly more negative than the measured ones. This layer's mean shift is negative from the blank and positive from the stack with no layer, so the calculation doesn't show which way it moves a threshold.", "threshold_shift_of_all_cells_V": {"mean": -0.152, "standard_error": 0.068, "cells": 128, "mean_from_the_stack_with_no_layer": 0.113}, "r2SCAN": {"vacuum_step_hafnia_less_silica_eV": -1.323, "slab_gap_eV": 4.006, "highest_filled_state_shares": {"Si": 0.0, "O": 0.95, "Hf": 0.05, "Ga": 0.0, "Zr": 0.0}, "lowest_empty_state_shares": {"Si": 0.0, "O": 0.38, "Hf": 0.39, "Ga": 0.01, "Zr": 0.22}, "threshold_shift_V": -0.293, "largest_force_left_eV_per_angstrom": 0.223, "dopants": {"Ga": {"effective_coordination_number": 3.89, "oxygen_bond_angstrom": 1.849, "share_of_its_oxygens_on_Si": 0.12, "share_of_its_oxygens_on_Hf": 0.75}, "Zr": {"effective_coordination_number": 5.32, "oxygen_bond_angstrom": 2.086, "share_of_its_oxygens_on_Si": 0.25, "share_of_its_oxygens_on_Hf": 0.81}}, "Si_O_Si_bridges": 43, "oxygens_on_one_Si": 10, "O_O_bonds": 0}, "structure_from_the_learned_potentials": {"cell_angstrom": [10.5, 10.5, 29.0], "elements": "Si O Si O O O O O O Si O O O O Si Si O Si O Si O O O O Si O Si Si O O Si O O Si Si Si O O O Si O Si O O O Si Si Si Si O O O O O O O O O O O Si Si O O Si O O Si O O O O Hf O O O O O O O O O O O Hf Hf Hf O Hf O O O O O Hf Hf O O Hf O Hf O O O Hf O O O O Hf Hf O O Hf O O O O Hf Hf O O Hf Hf O O Hf O O Hf O O O Hf Hf O O O Hf O Hf O Hf O Ga O Ga O Zr O Zr Zr O O O O O O O O Zr O O O O Zr Zr", "tags": "11101010110010101110000110000110000010011010110111100110111000100001110011112122211211121222111221212222121122212221211121121112211112211221222211111111111111111111111", "positions_angstrom": [[6.676, 5.018, 13.773], [0.056, 0.855, 10.321], [2.94, 9.68, 11.551], [9.895, 1.526, 6.2], [7.466, 5.207, 12.381], [2.95, 8.216, 5.478], [3.433, 8.873, 12.854], [3.954, 6.67, 8.902], [9.226, 10.156, 12.237], [0.134, 0.306, 11.828], [7.539, 0.433, 5.431], [5.524, 9.154, 5.402], [3.405, 0.726, 11.474], [8.316, 4.594, 7.843], [7.77, 9.722, 11.551], [4.426, 3.384, 8.725], [2.826, 2.95, 12.763], [7.197, 4.698, 9.024], [1.884, 2.596, 10.394], [0.412, 2.685, 6.742], [1.203, 8.597, 7.389], [1.874, 0.763, 8.367], [1.94, 2.366, 6.326], [6.947, 6.136, 9.762], [6.428, 7.264, 10.83], [10.326, 4.081, 6.178], [7.068, 9.426, 5.873], [8.041, 10.284, 8.472], [0.317, 2.795, 8.371], [5.675, 8.364, 9.878], [1.597, 2.453, 13.761], [9.375, 7.399, 7.423], [2.1, 6.208, 6.972], [9.219, 7.242, 5.806], [4.06, 9.236, 6.132], [2.875, 1.327, 7.177], [0.467, 3.371, 14.494], [3.12, 4.274, 8.397], [8.546, 5.795, 5.48], [8.561, 4.393, 11.477], [4.99, 1.476, 14.495], [1.636, 7.568, 6.199], [7.684, 8.096, 11.471], [5.764, 4.244, 8.372], [7.763, 3.749, 10.212], [3.212, 2.335, 11.259], [8.265, 1.59, 6.308], [4.263, 8.248, 9.144], [0.343, 6.49, 10.453], [4.404, 2.977, 10.355], [7.748, 10.279, 10.029], [0.289, 7.352, 5.273], [3.415, 0.221, 6.133], [9.668, 5.435, 10.87], [3.161, 8.954, 10.131], [9.588, 9.929, 8.136], [5.349, 6.908, 11.995], [9.062, 3.201, 12.441], [1.148, 8.303, 15.587], [7.849, 1.303, 7.887], [10.303, 8.498, 8.186], [2.657, 5.803, 8.446], [1.393, 5.813, 9.435], [7.112, 9.356, 7.505], [8.732, 4.411, 6.299], [4.313, 8.902, 7.683], [8.168, 8.371, 5.271], [1.006, 1.739, 9.356], [0.679, 1.383, 12.92], [10.376, 7.892, 9.707], [4.19, 2.051, 7.823], [7.878, 3.098, 5.806], [4.632, 7.451, 13.787], [0.938, 8.6, 19.977], [7.973, 6.149, 20.027], [8.165, 8.762, 15.85], [0.832, 4.35, 23.728], [5.632, 3.558, 16.734], [4.334, 4.351, 23.728], [0.834, 9.6, 23.728], [9.586, 1.941, 21.719], [6.121, 5.794, 17.932], [0.841, 0.826, 20.048], [7.834, 9.599, 23.728], [9.422, 7.593, 19.747], [2.907, 7.612, 19.675], [6.183, 7.101, 19.588], [4.335, 9.599, 23.728], [2.738, 1.734, 19.541], [6.085, 9.917, 21.908], [6.082, 1.944, 21.719], [9.585, 9.916, 21.908], [4.62, 8.568, 19.864], [7.66, 8.678, 19.937], [2.477, 6.917, 16.364], [2.583, 8.449, 23.299], [4.331, 7.159, 23.666], [0.552, 5.974, 16.839], [9.585, 3.2, 23.301], [0.423, 6.004, 19.926], [4.334, 5.784, 22.198], [7.836, 4.35, 23.729], [7.836, 7.158, 23.669], [4.336, 1.91, 23.675], [7.583, 4.25, 17.054], [2.584, 4.668, 21.91], [7.684, 0.998, 14.815], [6.192, 8.46, 17.981], [9.585, 4.664, 21.906], [6.084, 3.199, 23.302], [9.585, 8.448, 23.299], [7.878, 0.8, 20.084], [0.834, 7.158, 23.672], [4.336, 0.537, 22.203], [2.578, 7.195, 21.714], [2.45, 8.521, 17.864], [0.835, 1.909, 23.674], [3.227, 4.62, 16.297], [6.48, 7.539, 16.271], [8.458, 0.132, 16.465], [2.586, 1.947, 21.72], [6.902, 0.484, 17.619], [9.343, 2.048, 19.549], [2.584, 3.201, 23.303], [0.667, 3.268, 18.479], [9.827, 8.548, 17.893], [0.688, 2.227, 16.577], [6.086, 4.667, 21.91], [6.085, 7.192, 21.716], [4.322, 4.778, 17.988], [3.643, 3.354, 19.088], [8.2, 3.444, 18.777], [10.156, 0.936, 15.447], [7.836, 0.534, 22.201], [0.834, 5.786, 22.198], [4.348, 0.659, 19.952], [2.021, 1.017, 17.725], [7.834, 1.908, 23.67], [0.836, 0.536, 22.202], [9.227, 3.155, 16.378], [7.836, 5.783, 22.199], [9.588, 7.192, 21.716], [6.084, 8.449, 23.298], [2.585, 9.92, 21.911], [0.908, 5.085, 18.444], [5.17, 4.411, 13.755], [6.118, 0.144, 14.102], [8.173, 6.184, 16.605], [9.003, 2.572, 14.356], [5.664, 8.948, 14.736], [6.242, 10.164, 19.297], [0.9, 9.803, 18.393], [4.42, 6.003, 20.012], [7.566, 4.058, 14.769], [9.829, 0.864, 17.933], [6.577, 10.374, 12.372], [2.637, 6.016, 18.319], [2.379, 2.096, 15.16], [1.29, 9.628, 11.938], [1.156, 6.865, 11.776], [1.223, 7.846, 13.457], [4.463, 7.128, 16.056], [6.464, 6.479, 14.444], [2.721, 6.723, 14.233], [9.967, 7.16, 14.021], [9.769, 7.357, 15.964], [4.361, 3.175, 15.107]]}, "structure_after_r2SCAN": {"cell_angstrom": [10.5, 10.5, 29.0], "elements": "Si O Si O O O O O O Si O O O O Si Si O Si O Si O O O O Si O Si Si O O Si O O Si Si Si O O O Si O Si O O O Si Si Si Si O O O O O O O O O O O Si Si O O Si O O Si O O O O Hf O O O O O O O O O O O Hf Hf Hf O Hf O O O O O Hf Hf O O Hf O Hf O O O Hf O O O O Hf Hf O O Hf O O O O Hf Hf O O Hf Hf O O Hf O O Hf O O O Hf Hf O O O Hf O Hf O Hf O Ga O Ga O Zr O Zr Zr O O O O O O O O Zr O O O O Zr Zr", "tags": "11101010110010101110000110000110000010011010110111100110111000100001110011112122211211121222111221212222121122212221211121121112211112211221222211111111111111111111111", "positions_angstrom": [[6.827, 4.987, 13.785], [0.098, 0.881, 10.33], [3.098, 9.715, 11.497], [9.895, 1.526, 6.2], [7.544, 5.18, 12.36], [2.95, 8.216, 5.478], [3.637, 8.889, 12.763], [3.954, 6.67, 8.902], [9.391, 10.075, 12.204], [0.254, 0.323, 11.824], [7.539, 0.433, 5.431], [5.524, 9.154, 5.402], [3.588, 0.74, 11.407], [8.316, 4.594, 7.843], [7.908, 9.704, 11.549], [4.426, 3.384, 8.725], [3.013, 2.974, 12.64], [7.208, 4.669, 9.023], [1.989, 2.568, 10.342], [0.412, 2.685, 6.742], [1.203, 8.597, 7.389], [1.874, 0.763, 8.367], [1.94, 2.366, 6.326], [7.002, 6.126, 9.726], [6.516, 7.26, 10.782], [10.326, 4.081, 6.178], [7.068, 9.426, 5.873], [8.041, 10.284, 8.472], [0.317, 2.795, 8.371], [5.729, 8.35, 9.848], [1.839, 2.463, 13.657], [9.375, 7.399, 7.423], [2.1, 6.208, 6.972], [9.219, 7.242, 5.806], [4.06, 9.236, 6.132], [2.875, 1.327, 7.177], [0.856, 3.546, 14.357], [3.12, 4.274, 8.397], [8.546, 5.795, 5.48], [8.649, 4.386, 11.458], [5.404, 1.414, 14.784], [1.636, 7.568, 6.199], [7.776, 8.083, 11.422], [5.764, 4.244, 8.372], [7.818, 3.739, 10.209], [3.335, 2.329, 11.181], [8.265, 1.59, 6.308], [4.308, 8.232, 9.126], [0.384, 6.509, 10.435], [4.519, 2.995, 10.321], [7.784, 10.287, 10.04], [0.289, 7.352, 5.273], [3.415, 0.221, 6.133], [9.714, 5.474, 10.869], [3.22, 8.974, 10.083], [9.588, 9.929, 8.136], [5.466, 6.884, 11.963], [9.241, 3.234, 12.413], [1.362, 8.675, 15.354], [7.849, 1.303, 7.887], [10.303, 8.498, 8.186], [2.657, 5.803, 8.446], [1.375, 5.796, 9.395], [7.112, 9.356, 7.505], [8.732, 4.411, 6.299], [4.313, 8.902, 7.683], [8.168, 8.371, 5.271], [1.033, 1.752, 9.346], [0.801, 1.43, 12.889], [10.4, 7.912, 9.71], [4.19, 2.051, 7.823], [7.878, 3.098, 5.806], [4.872, 7.499, 13.747], [1.35, 9.071, 19.824], [8.461, 6.618, 19.889], [8.437, 8.943, 15.712], [1.308, 4.862, 23.607], [5.924, 3.837, 16.681], [4.809, 4.862, 23.608], [1.308, 10.111, 23.608], [10.06, 2.453, 21.598], [6.526, 6.063, 17.861], [1.341, 1.301, 19.96], [8.309, 10.11, 23.607], [9.877, 8.089, 19.629], [3.361, 8.06, 19.554], [6.62, 7.474, 19.469], [4.81, 10.111, 23.608], [3.231, 2.246, 19.457], [6.56, 10.428, 21.788], [6.557, 2.455, 21.598], [10.06, 10.428, 21.787], [5.056, 9.044, 19.712], [8.114, 9.122, 19.799], [2.715, 7.502, 16.355], [3.058, 8.96, 23.178], [4.806, 7.671, 23.545], [0.927, 6.444, 16.829], [10.06, 3.711, 23.18], [0.937, 6.497, 19.855], [4.81, 6.296, 22.078], [8.311, 4.861, 23.608], [8.312, 7.669, 23.548], [4.81, 2.421, 23.555], [7.93, 4.496, 16.957], [3.059, 5.18, 21.789], [8.153, 1.051, 14.783], [6.627, 8.738, 17.85], [10.06, 5.175, 21.785], [6.56, 3.71, 23.181], [10.06, 8.96, 23.179], [8.319, 1.25, 19.985], [1.309, 7.669, 23.552], [4.811, 1.049, 22.082], [3.053, 7.706, 21.594], [2.857, 9.014, 17.719], [1.31, 2.42, 23.554], [3.25, 4.162, 16.483], [6.776, 7.652, 16.227], [8.998, 0.265, 16.495], [3.061, 2.458, 21.6], [7.414, 0.781, 17.52], [9.793, 2.51, 19.459], [3.059, 3.712, 23.182], [1.062, 3.702, 18.46], [10.188, 9.13, 17.698], [1.206, 2.74, 16.494], [6.56, 5.178, 21.79], [6.56, 7.704, 21.596], [4.638, 5.121, 17.75], [4.067, 3.93, 19.144], [8.589, 3.835, 18.689], [10.576, 1.274, 15.52], [8.31, 1.046, 22.08], [1.309, 6.298, 22.078], [4.838, 1.165, 19.832], [2.508, 1.49, 17.659], [8.309, 2.419, 23.55], [1.311, 1.048, 22.081], [9.693, 3.566, 16.286], [8.312, 6.295, 22.078], [10.062, 7.703, 21.596], [6.559, 8.961, 23.178], [3.06, 10.432, 21.791], [1.35, 5.5, 18.402], [5.353, 4.316, 13.805], [6.55, 0.161, 14.229], [8.534, 6.394, 16.473], [9.361, 2.723, 14.376], [5.873, 8.961, 14.755], [6.693, 10.567, 19.209], [1.328, 10.372, 18.318], [4.822, 6.516, 19.911], [7.817, 4.114, 14.755], [10.266, 1.299, 17.92], [6.776, 10.348, 12.459], [3.03, 6.437, 18.165], [2.663, 2.014, 14.977], [1.461, 9.688, 11.913], [1.304, 6.886, 11.692], [1.492, 7.889, 13.343], [4.705, 7.043, 16.175], [6.612, 6.464, 14.437], [2.98, 6.891, 14.293], [10.257, 7.185, 13.954], [10.03, 7.638, 15.82], [4.591, 3.084, 15.198]]}, "run_times": ["melt and quench of 2 cells with the learned potential PET-MAD, 64 runs (167 atoms): 3,161 to 8,061 s each on 4 vCPUs (AMD EPYC).", "r²SCAN relaxation, 128 runs (167 atoms): 102 to 1,540 s each on 16 vCPUs (AMD EPYC, Intel Xeon).", "HSE06 single point, 4 runs (167 atoms): 429 to 644 s each on 16 vCPUs (AMD EPYC)."]}